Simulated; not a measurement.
{"formula": "Sr3Ag4Sn4", "space_group": "Immm", "property": "Mössbauer parameters", "of": {"nucleus": "119Sn"}, "method": {"name": "r²SCAN", "program": "dft", "known_error": "In our tests its isomer shifts missed 27 measured ones by 0.12 mm/s on average, and its splittings were typically a quarter off, and too large for tin(II)."}, "notes": ["The parameters are for atoms at rest. Velocities are for the γ ray of 23.87 keV. The splitting has the sign of eQVzz, for the excited level's tabulated quadrupole moment Q of −132 mb (Stone, IAEA, INDC(NDS)-0833, 2021). A site's number counts its element's sites in the structure's order.", "The isomer shift is against CaSnO₃ or SnO₂, from the density at the nucleus by a straight line that is fitted to the measured shifts of 27 sites. How well it ranks similar crystals hasn't been tested.", "Spin–orbit coupling is left out, which can move the gradients at and beside Sn. In our tests it moved some heavy elements' by next to nothing, and Bi's in Bi₂Se₃ by over half."], "caution": "The crystal's structure or ground state is in some doubt; see the notes after the results.", "structure": {"cell": {"a": 4.363, "b": 4.805, "c": 28.818}, "sites": [["Sr", "2a", 0, 0, 0], ["Sr", "4j", 0.5, 0, 0.3539], ["Ag", "4i", 0, 0, 0.4512], ["Ag", "4j", 0.5, 0, 0.1893], ["Sn", "4i", 0, 0, 0.2531], ["Sn", "4j", 0.5, 0, 0.094]], "relaxed_in": "r²SCAN", "starting_structure": "a calculated one from the Alexandria database"}, "values": {"sites": {"Sn1": {"isomer_shift_mm_per_s": 2.24, "quadrupole_splitting_mm_per_s": 1.42, "Vzz_1e21_V_per_m2": -16.5, "asymmetry": 0.49, "Vzz_axis": "along c"}, "Sn2": {"isomer_shift_mm_per_s": 1.94, "quadrupole_splitting_mm_per_s": -1.27, "Vzz_1e21_V_per_m2": 15.4, "asymmetry": 0.08, "Vzz_axis": "along a"}}, "mean_isomer_shift_mm_per_s": 2.09}, "ground_state": {"method": "r²SCAN", "program": "dft", "energy_above_hull_meV_per_atom": 73, "magnetic_order": "none"}, "notes_on_the_results": {"notes": ["At Sn2, a coarser mesh of k-points changes the quadrupole splitting by 0.09 mm/s.", "By Löwdin's projections, Sn1's valence shell holds 1.53 s and 2.87 p electrons, of which the p orbital along the axis of Vzz holds 1.16 electrons, and the two across it 0.85 each on average; Sn2's valence shell holds 1.42 s and 3.25 p electrons, of which the p orbital along the axis of Vzz holds 0.98 electrons, and the two across it 1.13 each on average. These counts move charge from anions to cations, so they compare only between sites with like neighbours, and to about 0.03 electron. In our tests such counts followed large changes of a gradient, but not always those of about 10%. In a few test crystals an s electron was worth about +3.6 mm/s of shift, and a p electron −0.4.", "The remaining notes are on the crystal's structure and ground state.", "Another structure of this formula, one from Alexandria in space group Immm too but with its atoms arranged differently, lies 41 meV per atom below the crystal."]}, "run_times": {"this_property": ["r²SCAN single point with electric field gradients (11 atoms, 675 k-points): 31 s on 16 vCPUs (Intel Xeon).", "r²SCAN single point with electric field gradients (11 atoms, 288 k-points): 69 s on 4 vCPUs (Intel Xeon).", "r²SCAN single point (11 atoms, 288 k-points): 2.9 min on 4 vCPUs (Intel Xeon).", "Together these used 25 vCPU-minutes."]}}